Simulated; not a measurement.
{"formula": "CeEuAl2O6", "space_group": "Imm2", "property": "a calculation that gave no result", "of": {"calculation": "a calculation of field gradients", "settings": {"element": "Al", "spin_orbit": false}}, "method": {"name": "a calculation of field gradients, for the crystal as relaxed in r²SCAN", "program": "dft"}, "notes": ["The remaining notes are on the crystal's structure and ground state.", "r²SCAN leaves the 4f electron of trivalent Ce at the Fermi level, which can make an insulator a metal. A partly filled 4f shell has several states in r²SCAN, and a calculation can end in one that is up to 0.1 eV per atom above the lowest. r²SCAN puts Eu's filled 4f levels too high, which narrows the gap of a compound of divalent Eu or closes it, and its volume can be 5% too small. It also binds trivalent Eu too weakly, by about 0.6 eV for each Eu atom beyond its usual error, in our test against measurement.", "Without a U, r²SCAN can turn an insulating oxide or halide with moments into a metal.", "r²SCAN can give a metal moments that are too large, or that the real one lacks, and can choose the wrong order."], "caution": "The crystal's structure or ground state is in some doubt; see the notes after the results.", "structure": {"cell": {"a": 5.294, "b": 7.466, "c": 5.333}, "sites": [["Ce", "2a", 0, 0, 0], ["Eu", "2b", 0, 0.5, 0.0079], ["Al", "4d", 0, 0.251, 0.5042], ["O", "2a", 0, 0, 0.4366], ["O", "2b", 0, 0.5, 0.5625], ["O", "8e", 0.2475, 0.2168, 0.7566]], "relaxed_in": "r²SCAN", "starting_structure": "a calculated one, made by putting other elements into a structure from the Materials Project or the Crystallography Open Database and relaxing it with the learned potential PET-OMat"}, "ground_state": {"method": "r²SCAN", "program": "dft", "energy_above_hull_meV_per_atom": 0, "magnetic_order": "ferrimagnetic", "kind_of_order_is_decided_in_this_method": false}, "notes_on_the_results": {"notes": ["The electrons settled in another state when they were calculated again.", "The remaining notes are on the crystal's structure and ground state.", "The crystal's relaxation began in space group R32 with 10 atoms in the primitive cell, and didn't keep that symmetry.", "Its Eu has a moment of about 6 μB, which marks it as trivalent, or nearly so. The real trivalent ion has no moment in its ground state, since its orbital moment, which is left out here, cancels its spin. r²SCAN also puts its one empty majority-spin 4f level at or just above the Fermi level, which closes any real gap or makes it far too narrow.", "The magnetic order is undecided, since the lowest states are too close to rank with confidence."]}, "run_times": {"this_calculation": ["r²SCAN single point with electric field gradients, 3 runs (20 atoms, 864 k-points, spin-polarised): 19 to 69 min each on 32 vCPUs, summing to 2.0 h.", "r²SCAN single point with electric field gradients, with its SCF unconverged, 3 runs (20 atoms, 864 k-points, spin-polarised): 37 to 57 min each on 16 vCPUs (Intel Xeon), summing to 2.2 h.", "Together these used 100 vCPU-hours."]}}